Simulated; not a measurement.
{"formula": "Ti2Sn", "space_group": "I4/mmm", "property": "relaxed structure and formation energy", "method": {"name": "r²SCAN", "program": "dft", "known_error": "On alloys and other crystals with few anions or none in our tests, it missed measured formation enthalpies by 0.05 eV per atom and volumes by 1.5% on average. Its competing phases and elements may have used any of our builds. Put on one zero, their energies agreed within 0.13 meV per atom in nine of ten, but about one magnetic run in fifty ended in another state."}, "notes": ["A learned potential took the relaxation's first steps, and DFT finished it. No distortion of lower symmetry was looked for, except any that an order of spins or orbitals brings, so the crystal may be unstable against one.", "The values with spin–orbit coupling rest on a further run, with no atom moved and the spins started along c. All the others leave it out.", "The hull is built from a list of measured and predicted phases of these elements, in the same method. Most of those were relaxed by a learned potential and then loosely by DFT, which in a few left the potential's cell as it was.", "In our tests the cohesive energies of 22 transition metals missed by 0.4 eV per atom on average, and a compound carries its elements' errors in proportion.", "The states at the Fermi level are averaged over about 0.1 eV.", "The formation energy is relative to ω-Ti (lower in r²SCAN than its usual form) and grey Sn.", "r²SCAN puts grey tin, the reference for Sn, about 0.1 eV per atom too far below white tin, the metal (against the real difference in Mehl et al., arXiv:2010.07168). So a metal's formation energy can be about 0.1 eV too high for each Sn atom, as our fit to measured intermetallics also finds, with a wide scatter. That changes its energy above the hull only where elemental Sn is a competing phase."], "caution": "Some of these results are doubtful; see the notes after them.", "structure": {"cell": {"a": 3.47, "c": 9.144}, "sites": [["Ti", "4e", 0, 0, 0.3288], ["Sn", "2a", 0, 0, 0]], "relaxed_in": "r²SCAN", "before_relaxation": {"source": "a calculated one from the Alexandria database", "space_group": "I4/mmm", "cell": {"a": 3.482, "c": 9.101}, "sites": [["Ti", "4e", 0, 0, 0.329], ["Sn", "2a", 0, 0, 0]]}}, "values": {"formation_energy_eV_per_atom": -0.338, "energy_above_hull_meV_per_atom": 45, "cohesive_energy_eV_per_atom": 4.55, "band_gap_eV": 0.0, "states_at_fermi_level_per_eV_per_atom": 0.73, "unenhanced_sommerfeld_coefficient_mJ_per_K2_per_mol_of_atoms": 1.71, "density_g_per_cm3": 6.47, "volume_Å3_per_atom": 18.35, "magnetic_order": "antiferromagnetic", "kind_of_order_is_decided_in_this_method": true, "net_moment_μB_per_formula_unit": 0.0, "formation_energy_with_spin_orbit_eV_per_atom": -0.338, "band_gap_with_spin_orbit_eV": 0.0, "states_at_fermi_level_with_spin_orbit_per_eV_per_atom": 0.73, "dimensions_of_bonding": 3, "is_polar": false, "nearest_neighbours_Å": {"Ti–Ti": 2.84, "Ti–Sn": 2.91}, "neighbours": {"Ti": "9 Ti (4 at 2.84, 1 at 3.13 and 4 at 3.47 Å) and 5 Sn (4 at 2.91 and 1 at 3.01 Å)", "Sn": "10 Ti (8 at 2.91 and 2 at 3.01 Å)"}, "shortest_distances_of_other_pairs_Å": {"Sn–Sn": 3.47}, "lowest_mixture_of_other_formulas": [{"formula": "Ti5Sn3", "space_group": "P6_3/mcm", "share_of_atoms": 0.667, "formation_energy_eV_per_atom": -0.388, "structure_is_from": "the Materials Project"}, {"formula": "Ti3Sn", "space_group": "Pm-3n", "share_of_atoms": 0.333, "formation_energy_eV_per_atom": -0.344, "structure_is_by_analogy": true}], "energy_above_that_mixture_meV_per_atom": 36}, "measured": ["Measured on Ti2Sn (P63/mmc): volume 17.81 Å³/atom (diffraction)."], "notes_on_the_results": {"notes": ["The crystal lies 45 meV per atom above another structure of this formula, a measured one (COD 1527932) in space group P6_3/mmc. That structure has a formation energy of −0.382 eV per atom and 18.3 Å³ per atom, and is listed with 6 atoms in its primitive cell. On its own mesh of k-points, that structure's gap is 0.1 eV in r²SCAN (a full calculation may find another magnetic order, and a gap that differs by about 1 eV).", "DFT often gives a metal weak moments that the real one lacks, so this one's may not be real.", "In its magnetic order, a distortion strains the crystal by up to 0.8%, which is averaged out in the structure that is given."]}, "run_times": {"relaxation_and_ground_state": ["The learned potential PET-MAD, first guess at the structure, which DFT may not use (3 atoms): 8 s on 4 vCPUs (AMD EPYC).", "r²SCAN single point, 12 runs: from 5 s (3 atoms, 200 k-points, spin-polarised) to 20 s (6 atoms, 288 k-points, spin-polarised, light settings) on 4 vCPUs (Intel Xeon), summing to 2.5 min.", "r²SCAN single point (6 atoms, 2,000 k-points, spin-polarised): 23 s on 16 vCPUs (Intel Xeon).", "r²SCAN relaxation (3 atoms, 864 k-points, spin-polarised, 6 steps): 27 s on 4 vCPUs (Intel Xeon).", "r²SCAN relaxation, 2 runs (spin-polarised): 21 s (6 atoms, 320 k-points, 5 steps) and 27 s (3 atoms, 4,000 k-points, 6 steps) on 16 vCPUs (Intel Xeon).", "r²SCAN single point with band energies (6 atoms, 2,000 k-points, bands at 342 k-points, spin-polarised): 28 s on 16 vCPUs (Intel Xeon).", "r²SCAN single point with density of states (6 atoms, 216 k-points, 1,728-point k-mesh for the density of states, spin-polarised): 19 s on 16 vCPUs (Intel Xeon).", "r²SCAN+SOC single point with density of states (6 atoms, 216 k-points, 1,728-point k-mesh for the density of states): 30 s on 16 vCPUs (Intel Xeon).", "Together these used 52 vCPU-minutes."]}}